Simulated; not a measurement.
{"formula": "Ba2CuAu6In", "space_group": "C2/m", "property": "electric field gradients and quadrupole couplings", "method": {"name": "r²SCAN", "program": "dft", "known_error": "These runs use's own PAW data, which differ from the ground state's."}, "notes": ["The gradients are for atoms at rest. Vzz is the tensor's principal value of largest size. A coupling is the size of eQVzz/h, for the isotope's tabulated quadrupole moment Q (Stone, IAEA, INDC(NDS)-0833, 2021). A site's number counts its element's sites in the structure's order.", "Spin–orbit coupling is left out, which can move the gradients at and beside Au and In. In our tests it moved some heavy elements' by next to nothing, and Bi's in Bi₂Se₃ by over half."], "caution": "Some of these results are doubtful; see the notes after them.", "values": {"sites": {"Ba": {"Vzz_1e21_V_per_m2": 2.15, "asymmetry": 0.32, "isotope": "137Ba", "quadrupole_coupling_size_MHz": 12.3, "highest_NQR_line_MHz": 6.25}, "Cu": {"Vzz_1e21_V_per_m2": -3.71, "asymmetry": 0.58, "isotope": "63Cu", "quadrupole_coupling_size_MHz": 19.8, "highest_NQR_line_MHz": 10.4}, "Au1": {"Vzz_1e21_V_per_m2": -23.3, "asymmetry": 0.33, "Vzz_axis": "at 26° to its shortest bond (to Cu)", "isotope": "197Au", "quadrupole_coupling_size_MHz": 308, "highest_NQR_line_MHz": 157}, "Au2": {"Vzz_1e21_V_per_m2": -25.2, "asymmetry": 0.67, "Vzz_axis": "towards a neighbouring In", "isotope": "197Au", "quadrupole_coupling_size_MHz": 334, "highest_NQR_line_MHz": 179}, "In": {"Vzz_1e21_V_per_m2": 10.2, "asymmetry": 0.74, "isotope": "115In", "quadrupole_coupling_size_MHz": 191, "highest_NQR_line_MHz": 30.4}}}, "structure": {"cell": {"a": 12.253, "b": 6.424, "c": 8.288, "beta": 128.23}, "sites": [["Ba", "4i", 0.2597, 0, 0.7074], ["Cu", "2a", 0, 0, 0], ["Au", "4i", 0.2474, 0, 0.124], ["Au", "8j", 0.0286, 0.2242, 0.7741], ["In", "2d", 0, 0.5, 0.5]], "relaxed_in": "r²SCAN", "starting_structure": "a calculated one from the Alexandria database"}, "ground_state": {"method": "r²SCAN", "program": "dft", "energy_above_hull_meV_per_atom": 77, "magnetic_order": "none"}, "notes_on_the_results": {"notes": ["By Löwdin's projections in the DFT code, Au1's d orbitals hold 9.74 electrons, and dxy + dx²−y² − (dxz + dyz)/2 − dz² is +0.05, with z along the axis of Vzz; Au2's d orbitals hold 9.74 electrons, and dxy + dx²−y² − (dxz + dyz)/2 − dz² is +0.05, with z along the axis of Vzz. These counts move charge from anions to cations, so they compare only between sites with like neighbours, and to about 0.03 electron. A positive imbalance makes Vzz more positive, but uneven p orbitals, which aren't counted, often outweigh it.", "The gradient at Au1 and Au2 is less sure than the known error says. Those of linear gold(I) were 11 to 38% too small, and those of square-planar gold(III) up to 1.9 mm/s off, most of all where the measured one is near zero.", "At Ba, Cu and In, a coarser mesh of k-points may change the gradient by up to a quarter, or by 0.04 × 10²¹ V/m² where it is small."]}, "run_times": {"this_property": ["r²SCAN single point with electric field gradients (10 atoms, 1,568 k-points): 82 s on 16 vCPUs (Intel Xeon).", "r²SCAN single point with electric field gradients on a coarser k-mesh as a check (10 atoms, 768 k-points): 50 s on 16 vCPUs (Intel Xeon).", "r²SCAN single point (10 atoms, 360 k-points): 24 s on 16 vCPUs (AMD EPYC).", "Together these used 42 vCPU-minutes."]}}